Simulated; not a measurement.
{"formula": "YIrH3", "space_group": "Cmcm", "property": "Bader charges", "method": {"name": "r²SCAN, with Bader's analysis of the density", "program": "our DFT code", "known_error": "In our tests on over 100 crystals, our DFT code's and VASP's mean charges of an element differed by 0.01 e in the median, and by about 0.3 e at most, in perchlorates, where our DFT code's match a calculation with all the electrons."}, "notes": ["Sites are numbered by element in the order of the structure's list, and are given only where an element's atoms differ by 0.05 e or more.", "A Bader charge is not an oxidation state: in a salt it's usually smaller, and in an alloy it also counts how the atoms share the space.", "Our own script averages the atoms' charges, and gives any maximum of the density on a bond between two like atoms of a non-metal or metalloid to those atoms.", "Electrons between the atoms, as in an electride, count as an atom's unless the density has a maximum there.", "The values leave out spin–orbit coupling."], "values": {"mean_charges_e": {"Y": 1.93, "Ir": -0.77, "H": -0.39}, "charges_of_unlike_sites_e": {"H1": -0.31, "H2": -0.43}, "mean_basin_volumes_Å3": {"Y": 13.4, "Ir": 20.9, "H": 5.4}}, "structure": {"cell": {"a": 3.84, "b": 11.342, "c": 4.647}, "sites": [["Y", "4c", 0, 0.1254, 0.25], ["Ir", "4c", 0, 0.4168, 0.25], ["H", "4c", 0, 0.9159, 0.25], ["H", "8f", 0, 0.3129, 0.5011]], "relaxed_in": "r²SCAN", "starting_structure": "a calculated one from the Alexandria database"}, "ground_state": {"method": "r²SCAN", "program": "our DFT code", "energy_above_hull_meV_per_atom": 0, "magnetic_order": "none"}, "run_times": {"this_property": ["Our DFT code, r²SCAN single point with Bader charges (10 atoms, 864 k-points): 10 s on 4 vCPUs (AMD EPYC)."]}}